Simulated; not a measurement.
{"formula": "Ti2MoP2", "space_group": "P4/mbm", "property": "optical response and colour of a metal", "method": {"name": "r²SCAN", "program": "dft", "known_error": "In our tests on 21 metals, its reflectance near 633 nm missed the measured one by 4 percentage points in the median, but by 19 to 28 in copper, TiN and AuAl₂, and in an earlier test by 38 in VN."}, "notes": ["The spectrum is that of independent particles, without local fields or spin–orbit coupling. The free electrons' damping isn't calculated, but taken as 0.1 eV. The transitions between bands are smeared by 0.1 eV, and their lifetimes, which would smooth peaks and dips, are left out.", "A reflectance is a flat surface's at normal incidence, and the colour is that of its mirror reflection in daylight. They and ε are means over polarisations. The film is free-standing and has that mean ε, and the sunlight is AM1.5G. The sphere is far smaller than the wavelength, and a value for a range is a mean over photon energy.", "The lowest plasmon is taken as the first energy at which ε₁ rises through zero with an ε₂ under 2, or under 5 if that zero is sharp. The strongest peak of energy loss can lie far higher. Over 8 eV ε₁ often grazes zero, so the plasmon can be many eV wide, and another zero could have counted. Its energy hasn't been tested against measurement."], "values": {"unscreened_plasma_energy_of_free_electrons_eV": 4.45, "least_unscreened_plasma_energy_over_polarisations_eV": 4.35, "polarisation_of_plasmon_and_onset": "none, as they are those of the mean ε", "lowest_plasmon_eV": 21.09, "interband_onset_eV": null, "reflectance_percent": {"450 nm": 48, "550 nm": 52, "633 nm": 57, "650 nm": 58}, "permittivity_at_633_nm": {"ε1": -3.7, "ε2": 20}, "interband_ε2": {"0.5 eV": 56, "0.75 eV": 66, "1 eV": 44, "1.25 eV": 40, "1.5 eV": 30, "2 eV": 19, "3 eV": 14, "5 eV": 11}, "plasmonic_quality_−ε1/ε2_at_633_nm": 0.19, "colour_CIELAB": {"L*": 78, "a*": 2, "b*": 5, "C*": 5}, "sunlight_absorbed_by_an_opaque_piece_percent": 39, "daylight_through_a_10_nm_film_percent": 26, "width_of_hyperbolic_range_eV": 0.0, "absorption_of_a_small_sphere_in_water_um2_per_um3": {"400 to 700 nm": 16, "700 to 1350 nm": 4.4}, "mean_interband_ε2_from_800_to_2500_nm": 48}, "structure": {"cell": {"a": 6.391, "c": 3.453}, "sites": [["Ti", "4g", 0.16, 0.66, 0], ["Mo", "2b", 0, 0, 0.5], ["P", "4h", 0.3607, 0.8607, 0.5]], "relaxed_in": "r²SCAN", "starting_structure": "a calculated one from the Alexandria database"}, "ground_state": {"method": "r²SCAN", "program": "dft", "energy_above_hull_meV_per_atom": 105, "magnetic_order": "none"}, "notes_on_the_results": {"notes": ["The free electrons' plasma energy is 4.45 eV (4.3 across c and 4.6 along c). The mean ε₁ first rises through zero at 2.66 eV, but with an ε₂ of 14 that is too damped to count as a plasmon. The lowest zero that is sharp, or has little loss, is the plasmon at 21.09 eV.", "The mean ε₂ of the transitions between bands is already over 1 at 0.3 eV, the lowest energy that is looked at, so no onset is given. A clear window, in which it stays under 1 just above the plasmon, is looked for only where the plasmon lies under 5 eV.", "At 633 nm, depending on the polarisation, it reflects 58% across c and 55% along c, a contrast of 3 points.", "The absorption of a small sphere of it in water has no strong, clear peak between 0.5 and 5 eV, but rises to 38 μm² per μm³ by 5 eV. The sphere's plasmon needs ε₁ near −3.5 and a small ε₂.", "From 2.14 eV to 2.84 eV, ε₁ is negative for one polarisation and positive for another, and that is the widest of several such stretches. But to count as hyperbolic it has to be larger in size than ε₂ in both, and no such range is 0.05 eV wide. Within that stretch it comes nearest at 2.29 eV, where ε is −2.9 + 17i across c and 2.2 + 13i along c."]}, "run_times": {"this_property": ["r²SCAN single point with independent-particle optics (10 atoms, 400 k-points, 200-point k-mesh for the optics, 124 bands, k·p interpolation between the k-points): 32 s on 4 vCPUs (AMD EPYC)."]}}